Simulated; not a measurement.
{"formula": "CdCO3", "space_group": "R-3c", "property": "the elastic constants, and the bulk, shear and Young's moduli, in a hybrid", "method": {"name": "small strains in a hybrid, starting from the crystal as relaxed in HSEsol", "program": "dft", "run_in": "HSEsol", "as_run": ["The DFT code strained the relaxed crystal in HSEsol. Its stresses are corrected for a coarse k-mesh by runs of r²SCAN."], "by_quantity": ["bulk modulus: HSEsol, Hill's mean"], "in_general": "The crystal is strained slightly along each independent direction, in the hybrid that relaxed it and its own magnetic order. Each cell's atoms are relaxed on a coarse k-mesh, and r²SCAN's change of stress on a fine one corrects for that, except in a magnetic or correlated insulator, or where a strain nearly closes r²SCAN's gap. The moduli are Hill's means at 0 K. The DFT code relaxes the crystal and each strained cell's atoms, and gives the stresses. Our own scripts combine them and fit the constants."}, "notes": ["The DFT code strained the relaxed crystal in HSEsol. Its stresses are corrected for a coarse k-mesh by runs of r²SCAN."], "structure": {"cell": {"a": 4.901, "c": 16.173}, "sites": [["Cd", "6b", 0, 0, 0], ["C", "6a", 0, 0, 0.25], ["O", "18e", 0.2604, 0, 0.25]], "relaxed_in": "HSEsol", "starting_structure": "a measured one from the Crystallography Open Database"}, "values": {"bulk_modulus_in_GPa": 111, "shear_modulus_in_GPa": 38, "Young's_modulus_in_GPa": 103}, "notes_on_the_results": {"notes": ["Elastic constants in GPa (atoms relaxed under strains of about 1%, x along a and y in the plane of a and b): C₁₁ = 203, C₁₂ = 105, C₁₃ = 84.2, C₃₃ = 112, C₄₄ = 37.5, C₁₄ = 15.1.", "A polycrystal, by Hill's mean: bulk modulus 111 GPa, shear modulus 38.1 GPa, Young's modulus 103 GPa, Poisson's ratio 0.35.", "Held at the hybrid's lattice and not its own, and with its atoms relaxed, r²SCAN gives a bulk modulus of 121 GPa and a shear modulus of 36.8 GPa."]}, "run_times": {"this_calculation": ["r²SCAN relaxation in a fixed cell for the elastic constants (10 atoms, 196 k-points, 3 steps): 16 s on 4 vCPUs (Intel Xeon).", "r²SCAN relaxation in a fixed cell for the elastic constants, 4 runs (10 atoms, 196 k-points): from 10 s (4 steps) to 15 s (6 steps) on 16 vCPUs (AMD EPYC), summing to 48 s.", "HSEsol relaxation in a fixed cell for the elastic constants, 4 runs (10 atoms, 25 k-points): from 27 s (3 steps) to 40 s (4 steps) on 16 vCPUs (AMD EPYC), summing to 2.2 min.", "r²SCAN single point for the elastic constants, 8 runs (10 atoms): from 3 s (25 k-points) to 7 s (196 k-points) on 4 vCPUs (Intel Xeon), summing to 40 s.", "Together these used 52 vCPU-minutes."]}}